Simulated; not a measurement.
{"formula": "Ba6Se3I2", "space_group": "C2/m", "property": "electric field gradients and quadrupole couplings", "method": {"name": "r²SCAN+rVV10", "program": "dft", "known_error": "In our tests on 74 crystals, 83 quadrupole couplings of various elements lay typically 10% from the measured ones, and within 25% four times in five, though small ones can be far off."}, "notes": ["The gradients are for atoms at rest. Vzz is the tensor's principal value of largest size. A coupling is the size of eQVzz/h, for the isotope's tabulated quadrupole moment Q (Stone, IAEA, INDC(NDS)-0833, 2021). A site's number counts its element's sites in the structure's order.", "Spin–orbit coupling is left out, which can move the gradients at and beside I. In our tests it moved some heavy elements' by next to nothing, and Bi's in Bi₂Se₃ by over half."], "caution": "Some of these results are doubtful; see the notes after them.", "structure": {"cell": {"a": 8.223, "b": 14.21, "c": 8.294, "beta": 109.34}, "sites": [["Ba", "4i", 0.2703, 0, 0.7756], ["Ba", "8j", 0.2487, 0.1608, 0.2275], ["Se", "2a", 0, 0, 0], ["Se", "4g", 0, 0.3279, 0], ["I", "4h", 0, 0.1657, 0.5]], "relaxed_in": "r²SCAN+rVV10", "starting_structure": "a calculated one from the Alexandria database"}, "values": {"sites": {"Ba1": {"Vzz_1e21_V_per_m2": 1.18, "asymmetry": 0.36, "isotope": "137Ba", "quadrupole_coupling_size_MHz": 6.71, "highest_NQR_line_MHz": 3.42}, "Ba2": {"Vzz_1e21_V_per_m2": 1.25, "asymmetry": 0.06, "isotope": "137Ba", "quadrupole_coupling_size_MHz": 7.15, "highest_NQR_line_MHz": 3.58}, "Se1": {"Vzz_1e21_V_per_m2": 2.99, "asymmetry": 0.13}, "Se2": {"Vzz_1e21_V_per_m2": -1.39, "asymmetry": 0.56}, "I": {"Vzz_1e21_V_per_m2": 0.78, "asymmetry": 0.03, "Vzz_axis": "at 49° to its shortest bond (to Ba)", "isotope": "127I", "quadrupole_coupling_size_MHz": 13.0, "highest_NQR_line_MHz": 3.89}}}, "ground_state": {"method": "r²SCAN+rVV10", "program": "dft", "energy_above_hull_meV_per_atom": 37, "magnetic_order": "none"}, "notes_on_the_results": {"notes": ["At I, a coarser mesh of k-points changes the gradient by 8%.", "By Löwdin's projections, I's p orbital along the axis of Vzz holds 1.73 electrons, and the two across it 1.75 each on average. These counts move charge from anions to cations, so they compare only between sites with like neighbours, and to about 0.03 electron. In our tests an imbalance of under 0.2 electron followed the gradient poorly.", "At Ba1, Ba2, Se1 and Se2, a coarser mesh of k-points may change the gradient by up to a quarter, or by 0.04 × 10²¹ V/m² where it is small."]}, "run_times": {"this_property": ["r²SCAN+rVV10 single point with electric field gradients, 2 runs (11 atoms): 22 s (6×6×6 k-mesh) and 39 s (8×8×8 k-mesh) on 16 vCPUs (Intel Xeon).", "r²SCAN+rVV10 single point (11 atoms, 6×6×6 k-mesh): 37 s on 16 vCPUs (Intel Xeon).", "Together these used 26 vCPU-minutes."]}}